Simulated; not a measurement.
{"material": "Ag on β-Ga₂O₃(001)", "family": "contacts to zinc oxide and gallium oxide", "design": {"semiconductor": "beta-Ga2O3", "face": "(001)", "contact": "Ag"}, "name": "Ag on β-Ga₂O₃(001)", "semiconductor": "beta-Ga2O3", "semiconductor_face": "(001)", "contact": "Ag", "contact_structure": "fcc", "contact_space_group": "Fm-3m", "spin": "none, so any magnetic order is left out", "terminating_element": null, "segregated_element": null, "method": "Periodic cells of alternating semiconductor and contact, each with two interfaces and its own orientation of the contact, which takes the strain. The learned potential PET-MAD chose each cell's endings and arrangement. The DFT code then relaxed all but the semiconductor's middle in r²SCAN (PAW, 480 eV). A barrier joins r²SCAN's Fermi level to the bulk's HSE06 band edges through the electrostatic potential in that middle. It and the interface energy are means of the cell's two interfaces. The interface energy is against the bulk semiconductor and the strained contact, whose strain energy is the learned potential's, at the chemical potentials given, which are in the middle of any range that is left free, and against the pure element for any added atoms. That with no reservoir has each cell at the potentials that favour it least, of those that the two crystals allow. A relaxation has settled once its forces are under 0.12 eV/Å and the next step promises under 0.03 eV, or once they are under 0.35 eV/Å and two steps have gained under 0.03 eV.", "check_against_measurements": {"summary": "This method failed its comparison with measurements on such contacts. Against published electron barriers of 28 contacts on ZnO and β-Ga₂O₃, it was 0.57 eV off (root mean square), and 0.28 eV too low on average. The difference between two contacts was 0.75 eV off, which is worse than the 0.25 eV of predicting none, as it makes barriers vary with the metal far more than measured ones do. Compounds and interface energies are unchecked. That comparison came before the search was made to favour stoichiometric faces, and a rerun of most of its cases was still worse than predicting none. The calculated gaps of ZnO and β-Ga₂O₃ are only 2.50 and 4.19 eV, against a measured 3.35 (as quoted in Allen's thesis, University of Canterbury, 2008) and 4.88 (as quoted by Mock et al., Physical Review B 96, 245205, 2017), so hole barriers are probably too low. So these values are this method's, and aren't known to be a real contact's.", "properties": {}}, "notes": ["every interface is clean and at 0 K; the search lets the outer 3 to 4 Å of each crystal mix, which for a reactive metal can take up most or all of the contact, as that may be only 11 Å thick", "the search is short and can miss the lowest arrangement, and the barriers have no image lowering or band bending", "the k-mesh is shifted to leave out the zone's centre, so states at a band's very edge aren't sampled; a negative barrier means that the Fermi level lies in the band, and its size is rough", "in choosing the cells, any more or less O than a stoichiometric face has was priced at whichever end of the semiconductor's range of chemical potentials favours it least"], "caution": "Some of these results are doubtful; see the notes after them.", "electron_barrier_eV": 1.18, "hole_barrier_eV": 3.01, "hse06_band_gap_eV": 4.19, "interface_energy_J_per_m2": 1.73, "interface_energy_with_no_reservoir_J_per_m2": 1.73, "values_are": "means over the cells", "cells_without_a_result": 0, "barrier_standard_error_eV": 0.19, "barrier_standard_error_is": "from these cells' scatter", "chemical_potentials_against_the_elements_eV": {"Ga": -2.61, "O": -1.74, "Ag": 0.0}, "cells": [{"contact_face": "(110)", "contact_strains_percent": [4.7, -0.5], "area_angstrom2": 74.5, "formula": "Ag54Ga64O96", "electron_barrier_eV": 0.61, "hole_barrier_eV": 3.58, "interface_energy_J_per_m2": 1.7, "k_mesh": [4, 2, 1], "largest_force_eV_per_angstrom": 0.105, "relaxation_settled": true, "thickest_mixed_layer_angstrom": 0.0, "contact_atoms": 54, "contact_atoms_over_3.6_angstrom_from_the_semiconductors": 38, "structure_from_the_learned_potential": {"lattice_angstrom": [[-6.077, 0.0, 0.0], [0.0, -12.256, 0.0], [1.6, -1.109, 36.494]], "species": ["Ag", "Ag", "Ag", "Ag", "Ag", "Ag", "Ag", "Ag", "Ag", "Ag", "Ag", "Ag", "Ag", "Ag", "Ag", "Ag", "Ag", "Ag", "O", "O", "O", "O", "O", "O", "Ga", "Ga", "Ga", "Ga", "O", "O", "Ga", "Ga", "Ga", "Ga", "O", "O", "O", "O", "O", "O", "O", "O", "Ga", "Ga", "Ga", "Ga", "O", "O", "O", "O", "Ga", "Ga", "Ga", "Ga", "O", "O", "O", "O", "O", "O", "O", "O", "Ga", "Ga", "Ga", "Ga", "O", "O", "O", "O", "Ga", "Ga", "Ga", "Ga", "O", "O", "O", "O", "O", "O", "O", "O", "Ga", "Ga", "Ga", "Ga", "O", "O", "O", "O", "Ga", "Ga", "Ga", "Ga", "O", "O", "O", "O", "O", "O", "O", "O", "Ga", "Ga", "Ga", "Ga", "O", "O", "O", "O", "Ga", "Ga", "Ga", "Ga", "O", "O", "O", "O", "O", "O", "O", "O", "Ga", "Ga", "Ga", "Ga", "O", "O", "O", "O", "Ga", "Ga", "Ga", "Ga", "O", "O", "O", "O", "O", "O", "O", "O", "Ga", "Ga", "Ga", "Ga", "O", "O", "O", "O", "Ga", "Ga", "Ga", "Ga", "O", "O", "O", "O", "O", "O", "O", "O", "Ga", "Ga", "Ga", "Ga", "O", "O", "Ga", "Ga", "Ga", "Ga", "O", "O", "O", "O", "O", "O", "Ag", "Ag", "Ag", "Ag", "Ag", "Ag", "Ag", "Ag", "Ag", "Ag", "Ag", "Ag", "Ag", "Ag", "Ag", "Ag", "Ag", "Ag", "Ag", "Ag", "Ag", "Ag", "Ag", "Ag", "Ag", "Ag", "Ag", "Ag", "Ag", "Ag", "Ag", "Ag", "Ag", "Ag", "Ag", "Ag"], "cartesian_positions_angstrom": [[-0.045, -8.002, -15.431], [-3.083, -8.002, -15.431], [-3.081, -12.012, -15.297], [-0.042, -12.012, -15.297], [-0.06, -3.904, -15.354], [-3.098, -3.904, -15.354], [-1.552, -6.045, -14.082], [-4.59, -6.045, -14.082], [-4.664, -1.905, -13.881], [-1.626, -1.905, -13.881], [-1.59, -9.827, -13.799], [-4.629, -9.827, -13.799], [-3.154, -11.919, -12.596], [-0.116, -11.919, -12.596], [-0.041, -4.27, -12.581], [-3.079, -4.27, -12.581], [-3.077, -7.74, -12.336], [-0.039, -7.74, -12.336], [-2.399, -2.673, -11.108], [-5.437, -2.673, -11.108], [-0.181, -5.628, -10.682], [-3.219, -5.628, -10.682], [-1.351, -0.06, -10.616], [-4.389, -0.06, -10.615], [-3.93, -1.905, -10.432], [-0.892, -1.905, -10.432], [-4.52, -8.891, -10.396], [-1.481, -8.891, -10.397], [-2.992, -9.948, -10.009], [-6.03, -9.948, -10.009], [-1.685, -5.819, -9.591], [-4.724, -5.819, -9.591], [-2.973, -11.725, -9.385], [-6.012, -11.726, -9.385], [-4.588, -7.623, -8.928], [-1.55, -7.623, -8.929], [-3.126, -1.421, -8.775], [-0.087, -1.422, -8.775], [-6.064, -5.537, -8.126], [-3.027, -5.537, -8.127], [-4.563, -11.6, -8.07], [-1.525, -11.6, -8.07], [-0.02, -7.417, -7.451], [-3.058, -7.417, -7.451], [-1.512, -1.299, -7.382], [-4.551, -1.299, -7.382], [-4.556, -3.232, -7.234], [-1.517, -3.232, -7.234], [-0.021, -9.311, -7.156], [-3.059, -9.311, -7.157], [-6.072, -4.198, -6.828], [-3.034, -4.198, -6.828], [-1.54, -10.256, -6.773], [-4.578, -10.256, -6.773], [-4.569, -7.08, -6.29], [-3.025, -0.936, -6.257], [-1.531, -7.08, -6.29], [0.013, -0.936, -6.257], [-4.56, -10.772, -5.031], [-3.039, -4.628, -5.051], [-1.522, -10.772, -5.031], [-0.001, -4.628, -5.051], [-4.557, -7.505, -4.484], [-3.038, -1.377, -4.484], [-1.519, -7.505, -4.484], [0.0, -1.377, -4.484], [-4.557, -2.371, -4.196], [-3.038, -8.498, -4.196], [-1.519, -2.371, -4.196], [0.0, -8.498, -4.196], [-4.557, -4.28, -3.866], [-3.038, -10.408, -3.866], [-1.519, -4.28, -3.866], [0.0, -10.408, -3.866], [-4.557, -6.171, -3.178], [-3.038, -0.043, -3.178], [-1.519, -6.171, -3.178], [0.0, -0.043, -3.178], [-4.557, -10.242, -2.462], [-3.038, -4.115, -2.462], [-1.519, -10.242, -2.462], [0.0, -4.115, -2.462], [-4.557, -12.133, -1.775], [-3.038, -6.005, -1.775], [-1.519, -12.133, -1.775], [0.0, -6.005, -1.775], [-4.557, -1.787, -1.445], [-3.038, -7.915, -1.445], [-1.519, -1.787, -1.445], [0.0, -7.915, -1.445], [-4.557, -8.908, -1.156], [-3.038, -2.78, -1.156], [-1.519, -8.908, -1.156], [0.0, -2.78, -1.156], [-4.557, -5.652, -0.616], [-3.038, -11.78, -0.616], [-1.519, -5.652, -0.616], [0.0, -11.78, -0.616], [-4.557, -9.376, 0.616], [-3.038, -3.248, 0.616], [-1.519, -9.376, 0.616], [0.0, -3.248, 0.616], [-4.557, -6.119, 1.156], [-3.038, -12.247, 1.156], [-1.519, -6.119, 1.156], [0.0, -12.247, 1.156], [-4.557, -0.985, 1.445], [-3.038, -7.113, 1.445], [-1.519, -0.985, 1.445], [0.0, -7.113, 1.445], [-4.557, -2.894, 1.775], [-3.038, -9.022, 1.775], [-1.519, -2.894, 1.775], [0.0, -9.022, 1.775], [-4.557, -4.785, 2.462], [-3.038, -10.913, 2.462], [-1.519, -4.785, 2.462], [0.0, -10.913, 2.462], [-4.557, -8.857, 3.178], [-3.038, -2.729, 3.178], [-1.519, -8.857, 3.178], [0.0, -2.729, 3.178], [-4.557, -10.747, 3.866], [-3.038, -4.619, 3.866], [-1.519, -10.747, 3.866], [0.0, -4.619, 3.866], [-4.557, -0.401, 4.196], [-3.038, -6.529, 4.196], [-1.519, -0.401, 4.196], [0.0, -6.529, 4.196], [-4.557, -7.522, 4.484], [-3.038, -1.394, 4.484], [-1.519, -7.522, 4.484], [0.0, -1.394, 4.484], [-4.556, -4.271, 5.052], [-3.035, -10.382, 5.03], [-1.518, -4.271, 5.052], [0.003, -10.382, 5.03], [-4.571, -7.962, 6.257], [-3.027, -1.82, 6.29], [-1.532, -7.962, 6.257], [0.012, -1.82, 6.29], [-6.054, -10.899, 6.772], [-3.016, -10.899, 6.772], [-1.522, -4.7, 6.83], [-4.56, -4.7, 6.83], [-1.498, -11.845, 7.154], [-4.536, -11.845, 7.153], [-3.039, -5.667, 7.236], [-0.001, -5.667, 7.236], [-6.083, -7.6, 7.382], [-3.045, -7.6, 7.381], [-1.5, -1.483, 7.45], [-4.539, -1.483, 7.45], [-3.032, -9.554, 8.068], [-6.07, -9.555, 8.068], [-1.532, -3.36, 8.128], [-4.57, -3.361, 8.129], [-4.47, -7.479, 8.774], [-1.432, -7.478, 8.774], [-3.012, -1.274, 8.928], [-6.051, -1.274, 8.929], [-4.622, -9.428, 9.383], [-1.583, -9.428, 9.383], [-2.874, -3.076, 9.596], [-5.913, -3.076, 9.596], [-4.604, -11.207, 10.004], [-1.565, -11.206, 10.004], [-3.076, -0.006, 10.392], [-0.038, -0.006, 10.392], [-3.661, -6.994, 10.43], [-0.622, -6.994, 10.43], [-0.164, -8.839, 10.617], [-3.203, -8.839, 10.616], [-4.381, -3.265, 10.686], [-1.342, -3.264, 10.686], [-2.154, -6.221, 11.101], [-5.192, -6.221, 11.101], [-1.481, -1.133, 12.345], [-4.519, -1.133, 12.345], [-4.527, -4.625, 12.581], [-1.488, -4.625, 12.581], [-1.428, -9.217, 12.6], [-4.467, -9.217, 12.6], [-2.979, -11.308, 13.803], [-6.017, -11.308, 13.803], [-5.983, -6.977, 13.88], [-2.945, -6.977, 13.88], [-3.01, -2.845, 14.08], [-6.048, -2.845, 14.08], [-4.505, -4.982, 15.356], [-1.467, -4.982, 15.356], [-1.484, -9.127, 15.302], [-4.522, -9.127, 15.302], [-1.48, -0.885, 15.43], [-4.518, -0.885, 15.43], [-2.996, -2.945, 16.903], [-3.001, -11.121, 16.796], [-3.002, -7.053, 16.744], [-6.034, -2.945, 16.903], [-6.04, -11.121, 16.796], [-6.04, -7.053, 16.744], [-1.48, -0.899, 18.309], [-1.484, -9.096, 18.185], [-1.482, -4.997, 18.248], [-4.519, -0.899, 18.309], [-4.522, -9.096, 18.185], [-4.521, -4.997, 18.248], [-6.039, -11.13, 19.698], [-6.045, -7.049, 19.591], [-6.039, -2.94, 19.752], [-3.001, -11.13, 19.698], [-3.006, -7.049, 19.591], [-3.0, -2.94, 19.752]]}, "structure_relaxed_in_r2scan": {"lattice_angstrom": [[-6.077, 0.0, 0.0], [0.0, -12.256, 0.0], [1.647, -0.901, 36.576]], "species": ["Ag", "Ag", "Ag", "Ag", "Ag", "Ag", "Ag", "Ag", "Ag", "Ag", "Ag", "Ag", "Ag", "Ag", "Ag", "Ag", "Ag", "Ag", "O", "O", "O", "O", "O", "O", "Ga", "Ga", "Ga", "Ga", "O", "O", "Ga", "Ga", "Ga", "Ga", "O", "O", "O", "O", "O", "O", "O", "O", "Ga", "Ga", "Ga", "Ga", "O", "O", "O", "O", "Ga", "Ga", "Ga", "Ga", "O", "O", "O", "O", "O", "O", "O", "O", "Ga", "Ga", "Ga", "Ga", "O", "O", "O", "O", "Ga", "Ga", "Ga", "Ga", "O", "O", "O", "O", "O", "O", "O", "O", "Ga", "Ga", "Ga", "Ga", "O", "O", "O", "O", "Ga", "Ga", "Ga", "Ga", "O", "O", "O", "O", "O", "O", "O", "O", "Ga", "Ga", "Ga", "Ga", "O", "O", "O", "O", "Ga", "Ga", "Ga", "Ga", "O", "O", "O", "O", "O", "O", "O", "O", "Ga", "Ga", "Ga", "Ga", "O", "O", "O", "O", "Ga", "Ga", "Ga", "Ga", "O", "O", "O", "O", "O", "O", "O", "O", "Ga", "Ga", "Ga", "Ga", "O", "O", "O", "O", "Ga", "Ga", "Ga", "Ga", "O", "O", "O", "O", "O", "O", "O", "O", "Ga", "Ga", "Ga", "Ga", "O", "O", "Ga", "Ga", "Ga", "Ga", "O", "O", "O", "O", "O", "O", "Ag", "Ag", "Ag", "Ag", "Ag", "Ag", "Ag", "Ag", "Ag", "Ag", "Ag", "Ag", "Ag", "Ag", "Ag", "Ag", "Ag", "Ag", "Ag", "Ag", "Ag", "Ag", "Ag", "Ag", "Ag", "Ag", "Ag", "Ag", "Ag", "Ag", "Ag", "Ag", "Ag", "Ag", "Ag", "Ag"], "cartesian_positions_angstrom": [[-0.081, -8.114, -15.456], [-3.12, -8.114, -15.456], [-3.118, -12.168, -15.376], [-0.08, -12.168, -15.376], [-0.096, -4.037, -15.375], [-3.134, -4.037, -15.375], [-1.583, -6.148, -14.049], [-4.621, -6.148, -14.049], [-4.7, -2.018, -13.904], [-1.662, -2.018, -13.904], [-1.632, -10.023, -13.922], [-4.67, -10.023, -13.922], [-3.226, -12.09, -12.685], [-0.188, -12.09, -12.685], [-0.073, -4.269, -12.608], [-3.111, -4.269, -12.608], [-3.1, -8.002, -12.454], [-0.062, -8.002, -12.454], [-2.339, -2.733, -11.011], [-5.377, -2.733, -11.011], [-0.326, -5.543, -10.671], [-3.364, -5.543, -10.67], [-1.311, -0.078, -10.605], [-4.349, -0.078, -10.605], [-3.87, -1.929, -10.401], [-0.831, -1.929, -10.401], [-4.525, -8.863, -10.389], [-1.487, -8.863, -10.389], [-2.992, -9.927, -9.983], [-6.031, -9.927, -9.983], [-1.829, -5.789, -9.64], [-4.867, -5.789, -9.64], [-2.943, -11.716, -9.404], [-5.981, -11.716, -9.404], [-4.615, -7.578, -8.927], [-1.578, -7.578, -8.926], [-3.103, -1.396, -8.736], [-0.065, -1.396, -8.736], [-6.017, -5.508, -8.088], [-2.979, -5.508, -8.088], [-4.554, -11.575, -8.064], [-1.516, -11.575, -8.065], [-0.015, -7.371, -7.453], [-3.054, -7.371, -7.452], [-1.508, -1.258, -7.377], [-4.546, -1.258, -7.377], [-4.536, -3.188, -7.185], [-1.498, -3.188, -7.185], [-0.022, -9.273, -7.138], [-3.06, -9.274, -7.138], [-6.052, -4.164, -6.824], [-3.014, -4.164, -6.824], [-1.541, -10.225, -6.782], [-4.579, -10.225, -6.782], [-4.561, -7.07, -6.274], [-3.021, -0.898, -6.236], [-1.522, -7.07, -6.275], [0.018, -0.898, -6.236], [-4.56, -10.741, -5.028], [-3.037, -4.609, -5.039], [-1.522, -10.741, -5.028], [0.002, -4.61, -5.039], [-4.557, -7.505, -4.484], [-3.038, -1.377, -4.484], [-1.519, -7.505, -4.484], [0.0, -1.377, -4.484], [-4.557, -2.371, -4.196], [-3.038, -8.498, -4.196], [-1.519, -2.371, -4.196], [0.0, -8.498, -4.196], [-4.557, -4.28, -3.866], [-3.038, -10.408, -3.866], [-1.519, -4.28, -3.866], [0.0, -10.408, -3.866], [-4.557, -6.171, -3.178], [-3.038, -0.043, -3.178], [-1.519, -6.171, -3.178], [0.0, -0.043, -3.178], [-4.557, -10.242, -2.462], [-3.038, -4.115, -2.462], [-1.519, -10.242, -2.462], [0.0, -4.115, -2.462], [-4.557, -12.133, -1.775], [-3.038, -6.005, -1.775], [-1.519, -12.133, -1.775], [0.0, -6.005, -1.775], [-4.557, -1.787, -1.445], [-3.038, -7.915, -1.445], [-1.519, -1.787, -1.445], [0.0, -7.915, -1.445], [-4.557, -8.908, -1.156], [-3.038, -2.78, -1.156], [-1.519, -8.908, -1.156], [0.0, -2.78, -1.156], [-4.557, -5.652, -0.616], [-3.038, -11.78, -0.616], [-1.519, -5.652, -0.616], [0.0, -11.78, -0.616], [-4.557, -9.376, 0.616], [-3.038, -3.248, 0.616], [-1.519, -9.376, 0.616], [0.0, -3.248, 0.616], [-4.557, -6.119, 1.156], [-3.038, -12.247, 1.156], [-1.519, -6.119, 1.156], [0.0, -12.247, 1.156], [-4.557, -0.985, 1.445], [-3.038, -7.113, 1.445], [-1.519, -0.985, 1.445], [0.0, -7.113, 1.445], [-4.557, -2.894, 1.775], [-3.038, -9.022, 1.775], [-1.519, -2.894, 1.775], [0.0, -9.022, 1.775], [-4.557, -4.785, 2.462], [-3.038, -10.913, 2.462], [-1.519, -4.785, 2.462], [0.0, -10.913, 2.462], [-4.557, -8.857, 3.178], [-3.038, -2.729, 3.178], [-1.519, -8.857, 3.178], [0.0, -2.729, 3.178], [-4.557, -10.747, 3.866], [-3.038, -4.619, 3.866], [-1.519, -10.747, 3.866], [0.0, -4.619, 3.866], [-4.557, -0.401, 4.196], [-3.038, -6.529, 4.196], [-1.519, -0.401, 4.196], [0.0, -6.529, 4.196], [-4.557, -7.522, 4.484], [-3.038, -1.394, 4.484], [-1.519, -7.522, 4.484], [0.0, -1.394, 4.484], [-4.559, -4.292, 5.039], [-3.036, -10.416, 5.028], [-1.521, -4.292, 5.039], [0.003, -10.416, 5.028], [-4.575, -8.004, 6.234], [-3.035, -1.832, 6.274], [-1.536, -8.004, 6.234], [0.004, -1.832, 6.274], [-6.055, -10.935, 6.781], [-3.017, -10.935, 6.781], [-1.543, -4.738, 6.825], [-4.581, -4.738, 6.825], [-1.498, -11.886, 7.138], [-4.536, -11.886, 7.138], [-3.059, -5.715, 7.185], [-0.021, -5.715, 7.185], [-6.087, -7.645, 7.376], [-3.049, -7.645, 7.375], [-1.504, -1.532, 7.453], [-4.542, -1.532, 7.453], [-3.042, -9.586, 8.064], [-6.08, -9.586, 8.063], [-1.578, -3.395, 8.091], [-4.616, -3.395, 8.091], [-4.493, -7.51, 8.733], [-1.455, -7.51, 8.733], [-2.983, -1.324, 8.925], [-6.022, -1.325, 8.925], [-4.652, -9.446, 9.4], [-1.614, -9.445, 9.4], [-2.735, -3.113, 9.64], [-5.774, -3.113, 9.64], [-4.606, -11.233, 9.986], [-1.568, -11.232, 9.986], [-3.073, -0.042, 10.391], [-0.035, -0.042, 10.391], [-3.729, -6.976, 10.398], [-0.691, -6.976, 10.398], [-0.209, -8.825, 10.603], [-3.247, -8.825, 10.603], [-4.238, -3.356, 10.673], [-1.2, -3.356, 10.673], [-2.222, -6.168, 11.0], [-5.26, -6.168, 11.0], [-1.467, -0.932, 12.443], [-4.505, -0.932, 12.443], [-4.496, -4.653, 12.606], [-1.458, -4.653, 12.606], [-1.35, -9.093, 12.676], [-4.388, -9.093, 12.676], [-2.942, -11.168, 13.908], [-5.981, -11.168, 13.908], [-5.952, -6.915, 13.9], [-2.914, -6.915, 13.9], [-2.989, -2.783, 14.047], [-6.027, -2.783, 14.047], [-4.482, -4.902, 15.37], [-1.444, -4.902, 15.37], [-1.462, -9.03, 15.367], [-4.5, -9.03, 15.367], [-1.458, -0.823, 15.449], [-4.497, -0.823, 15.449], [-2.978, -2.876, 16.9], [-2.985, -11.063, 16.825], [-2.985, -6.968, 16.806], [-6.017, -2.876, 16.9], [-6.024, -11.063, 16.825], [-6.024, -6.968, 16.806], [-1.466, -0.831, 18.33], [-1.473, -9.017, 18.238], [-1.47, -4.925, 18.285], [-4.505, -0.831, 18.33], [-4.511, -9.017, 18.238], [-4.508, -4.925, 18.285], [-6.028, -11.038, 19.741], [-6.036, -6.971, 19.67], [-6.029, -2.88, 19.763], [-2.99, -11.038, 19.742], [-2.998, -6.971, 19.67], [-2.991, -2.88, 19.763]]}}, {"contact_face": "(100)", "contact_strains_percent": [5.5, 4.7], "area_angstrom2": 74.5, "formula": "Ag56Ga64O96", "electron_barrier_eV": 1.4, "hole_barrier_eV": 2.79, "interface_energy_J_per_m2": 1.68, "k_mesh": [4, 2, 1], "largest_force_eV_per_angstrom": 0.09, "relaxation_settled": true, "thickest_mixed_layer_angstrom": 0.0, "contact_atoms": 56, "contact_atoms_over_3.6_angstrom_from_the_semiconductors": 40, "structure_from_the_learned_potential": {"lattice_angstrom": [[-6.077, 0.0, 0.0], [0.0, -12.256, 0.0], [1.518, 6.109, 36.131]], "species": ["Ag", "Ag", "Ag", "Ag", "Ag", "Ag", "Ag", "Ag", "Ag", "Ag", "Ag", "Ag", "Ag", "Ag", "Ag", "Ag", "O", "O", "O", "O", "Ga", "Ga", "Ga", "Ga", "O", "O", "O", "O", "Ga", "Ga", "Ga", "Ga", "O", "O", "O", "O", "O", "O", "O", "O", "Ga", "Ga", "Ga", "Ga", "O", "O", "O", "O", "Ga", "Ga", "Ga", "Ga", "O", "O", "O", "O", "O", "O", "O", "O", "Ga", "Ga", "Ga", "Ga", "O", "O", "O", "O", "Ga", "Ga", "Ga", "Ga", "O", "O", "O", "O", "O", "O", "O", "O", "Ga", "Ga", "Ga", "Ga", "O", "O", "O", "O", "Ga", "Ga", "Ga", "Ga", "O", "O", "O", "O", "O", "O", "O", "O", "Ga", "Ga", "Ga", "Ga", "O", "O", "O", "O", "Ga", "Ga", "Ga", "Ga", "O", "O", "O", "O", "O", "O", "O", "O", "Ga", "Ga", "Ga", "Ga", "O", "O", "O", "O", "Ga", "Ga", "Ga", "Ga", "O", "O", "O", "O", "O", "O", "O", "O", "Ga", "Ga", "Ga", "Ga", "O", "O", "O", "O", "Ga", "Ga", "Ga", "Ga", "O", "O", "O", "O", "O", "O", "O", "O", "Ga", "Ga", "Ga", "Ga", "O", "O", "O", "O", "Ga", "Ga", "Ga", "Ga", "O", "O", "O", "O", "Ag", "Ag", "Ag", "Ag", "Ag", "Ag", "Ag", "Ag", "Ag", "Ag", "Ag", "Ag", "Ag", "Ag", "Ag", "Ag", "Ag", "Ag", "Ag", "Ag", "Ag", "Ag", "Ag", "Ag", "Ag", "Ag", "Ag", "Ag", "Ag", "Ag", "Ag", "Ag", "Ag", "Ag", "Ag", "Ag", "Ag", "Ag", "Ag", "Ag"], "cartesian_positions_angstrom": [[-2.275, -2.876, -14.246], [-5.313, -2.876, -14.246], [-5.311, -9.004, -14.246], [-2.272, -9.004, -14.246], [-2.354, -12.142, -14.242], [-5.392, -12.142, -14.242], [-5.235, -6.015, -14.242], [-2.196, -6.015, -14.242], [-3.934, -10.515, -12.394], [-0.896, -10.515, -12.394], [-3.656, -4.387, -12.395], [-0.618, -4.387, -12.395], [-3.942, -1.484, -12.243], [-0.904, -1.484, -12.243], [-3.647, -7.614, -12.242], [-0.608, -7.614, -12.242], [-1.367, -12.077, -10.732], [-4.405, -12.077, -10.732], [-3.193, -5.949, -10.732], [-0.155, -5.949, -10.732], [-4.485, -8.882, -10.139], [-1.447, -8.882, -10.139], [-3.108, -2.754, -10.141], [-0.07, -2.754, -10.141], [-2.957, -9.893, -9.846], [-5.995, -9.893, -9.847], [-4.638, -3.765, -9.846], [-1.6, -3.765, -9.846], [-5.952, -11.827, -9.544], [-1.646, -5.699, -9.545], [-2.914, -11.827, -9.544], [-4.684, -5.699, -9.545], [-4.592, -7.566, -8.836], [-1.554, -7.566, -8.836], [-6.044, -1.439, -8.836], [-3.006, -1.439, -8.836], [-4.535, -11.642, -8.111], [-3.062, -5.515, -8.111], [-1.497, -11.642, -8.111], [-0.024, -5.515, -8.111], [-0.023, -7.392, -7.4], [-3.061, -7.392, -7.4], [-1.498, -1.265, -7.4], [-4.536, -1.265, -7.4], [-3.057, -9.308, -7.118], [-1.501, -3.18, -7.119], [-0.019, -9.308, -7.118], [-4.54, -3.18, -7.119], [-1.538, -10.305, -6.803], [-4.576, -10.305, -6.803], [-3.021, -4.177, -6.803], [-6.059, -4.177, -6.803], [-4.575, -7.037, -6.262], [-3.022, -0.909, -6.262], [-1.536, -7.037, -6.262], [0.016, -0.909, -6.262], [-4.561, -10.77, -5.032], [-3.036, -4.642, -5.032], [-1.522, -10.77, -5.032], [0.003, -4.642, -5.032], [-4.557, -7.505, -4.484], [-3.038, -1.377, -4.484], [-1.519, -7.505, -4.484], [0.0, -1.377, -4.484], [-4.557, -2.371, -4.196], [-3.038, -8.498, -4.196], [-1.519, -2.371, -4.196], [0.0, -8.498, -4.196], [-4.557, -4.28, -3.866], [-3.038, -10.408, -3.866], [-1.519, -4.28, -3.866], [0.0, -10.408, -3.866], [-4.557, -6.171, -3.178], [-3.038, -0.043, -3.178], [-1.519, -6.171, -3.178], [0.0, -0.043, -3.178], [-4.557, -10.242, -2.462], [-3.038, -4.115, -2.462], [-1.519, -10.242, -2.462], [0.0, -4.115, -2.462], [-4.557, -12.133, -1.775], [-3.038, -6.005, -1.775], [-1.519, -12.133, -1.775], [0.0, -6.005, -1.775], [-4.557, -1.787, -1.445], [-3.038, -7.915, -1.445], [-1.519, -1.787, -1.445], [0.0, -7.915, -1.445], [-4.557, -8.908, -1.156], [-3.038, -2.78, -1.156], [-1.519, -8.908, -1.156], [0.0, -2.78, -1.156], [-4.557, -5.652, -0.616], [-3.038, -11.78, -0.616], [-1.519, -5.652, -0.616], [0.0, -11.78, -0.616], [-4.557, -9.376, 0.616], [-3.038, -3.248, 0.616], [-1.519, -9.376, 0.616], [0.0, -3.248, 0.616], [-4.557, -6.119, 1.156], [-3.038, -12.247, 1.156], [-1.519, -6.119, 1.156], [0.0, -12.247, 1.156], [-4.557, -0.985, 1.445], [-3.038, -7.113, 1.445], [-1.519, -0.985, 1.445], [0.0, -7.113, 1.445], [-4.557, -2.894, 1.775], [-3.038, -9.022, 1.775], [-1.519, -2.894, 1.775], [0.0, -9.022, 1.775], [-4.557, -4.785, 2.462], [-3.038, -10.913, 2.462], [-1.519, -4.785, 2.462], [0.0, -10.913, 2.462], [-4.557, -8.857, 3.178], [-3.038, -2.729, 3.178], [-1.519, -8.857, 3.178], [0.0, -2.729, 3.178], [-4.557, -10.747, 3.866], [-3.038, -4.619, 3.866], [-1.519, -10.747, 3.866], [0.0, -4.619, 3.866], [-4.557, -0.401, 4.196], [-3.038, -6.529, 4.196], [-1.519, -0.401, 4.196], [0.0, -6.529, 4.196], [-4.557, -7.522, 4.484], [-3.038, -1.394, 4.484], [-1.519, -7.522, 4.484], [0.0, -1.394, 4.484], [-4.554, -4.256, 5.032], [-3.041, -10.383, 5.032], [-1.516, -4.256, 5.032], [-0.003, -10.383, 5.032], [-4.541, -7.989, 6.262], [-3.054, -1.862, 6.262], [-1.503, -7.989, 6.262], [-0.016, -1.862, 6.262], [-4.538, -4.721, 6.802], [-0.016, -10.849, 6.802], [-3.054, -10.849, 6.802], [-1.5, -4.721, 6.803], [-4.574, -11.846, 7.117], [-1.536, -11.846, 7.117], [-3.019, -5.718, 7.118], [-6.058, -5.718, 7.118], [-1.541, -1.506, 7.4], [-4.579, -1.506, 7.4], [-3.017, -7.634, 7.4], [-6.055, -7.634, 7.4], [-4.58, -3.384, 8.11], [-1.542, -3.384, 8.11], [-6.054, -9.512, 8.11], [-3.016, -9.512, 8.11], [-4.525, -7.46, 8.835], [-1.486, -7.46, 8.835], [-0.035, -1.332, 8.835], [-3.074, -1.332, 8.835], [-4.437, -9.328, 9.543], [-3.161, -3.199, 9.543], [-0.123, -3.199, 9.543], [-1.399, -9.328, 9.543], [-1.444, -11.262, 9.845], [-4.482, -11.262, 9.844], [-3.112, -5.135, 9.849], [-0.074, -5.135, 9.849], [-6.011, -0.016, 10.14], [-2.972, -0.016, 10.14], [-1.583, -6.145, 10.142], [-4.622, -6.145, 10.142], [-1.669, -2.95, 10.731], [-2.89, -9.079, 10.732], [-4.708, -2.95, 10.732], [-5.929, -9.079, 10.732], [-2.424, -7.415, 12.24], [-5.462, -7.415, 12.24], [-5.17, -1.286, 12.239], [-2.132, -1.286, 12.239], [-2.407, -10.643, 12.39], [-5.445, -10.643, 12.39], [-2.15, -4.513, 12.391], [-5.189, -4.513, 12.391], [-0.836, -9.017, 14.237], [-3.874, -9.017, 14.237], [-3.72, -2.887, 14.238], [-0.682, -2.887, 14.238], [-0.763, -6.024, 14.241], [-3.802, -6.024, 14.241], [-0.755, -12.15, 14.243], [-3.793, -12.15, 14.243], [-5.331, -10.59, 16.124], [-5.344, -7.52, 16.172], [-5.299, -4.464, 16.123], [-5.285, -1.391, 16.173], [-2.293, -10.59, 16.124], [-2.306, -7.52, 16.172], [-2.26, -4.464, 16.123], [-2.247, -1.391, 16.173], [-3.811, -9.077, 18.063], [-3.812, -5.972, 18.062], [-3.78, -2.95, 18.061], [-3.778, -12.1, 18.063], [-0.773, -9.077, 18.063], [-0.774, -5.972, 18.062], [-0.741, -2.95, 18.061], [-0.74, -12.1, 18.063], [-2.305, -7.529, 19.952], [-2.293, -4.457, 20.002], [-2.246, -1.402, 19.952], [-2.257, -10.586, 20.003], [-5.343, -7.529, 19.952], [-5.332, -4.457, 20.002], [-5.285, -1.402, 19.952], [-5.296, -10.586, 20.003]]}, "structure_relaxed_in_r2scan": {"lattice_angstrom": [[-6.077, 0.0, 0.0], [0.0, -12.256, 0.0], [1.518, 6.098, 36.001]], "species": ["Ag", "Ag", "Ag", "Ag", "Ag", "Ag", "Ag", "Ag", "Ag", "Ag", "Ag", "Ag", "Ag", "Ag", "Ag", "Ag", "O", "O", "O", "O", "Ga", "Ga", "Ga", "Ga", "O", "O", "O", "O", "Ga", "Ga", "Ga", "Ga", "O", "O", "O", "O", "O", "O", "O", "O", "Ga", "Ga", "Ga", "Ga", "O", "O", "O", "O", "Ga", "Ga", "Ga", "Ga", "O", "O", "O", "O", "O", "O", "O", "O", "Ga", "Ga", "Ga", "Ga", "O", "O", "O", "O", "Ga", "Ga", "Ga", "Ga", "O", "O", "O", "O", "O", "O", "O", "O", "Ga", "Ga", "Ga", "Ga", "O", "O", "O", "O", "Ga", "Ga", "Ga", "Ga", "O", "O", "O", "O", "O", "O", "O", "O", "Ga", "Ga", "Ga", "Ga", "O", "O", "O", "O", "Ga", "Ga", "Ga", "Ga", "O", "O", "O", "O", "O", "O", "O", "O", "Ga", "Ga", "Ga", "Ga", "O", "O", "O", "O", "Ga", "Ga", "Ga", "Ga", "O", "O", "O", "O", "O", "O", "O", "O", "Ga", "Ga", "Ga", "Ga", "O", "O", "O", "O", "Ga", "Ga", "Ga", "Ga", "O", "O", "O", "O", "O", "O", "O", "O", "Ga", "Ga", "Ga", "Ga", "O", "O", "O", "O", "Ga", "Ga", "Ga", "Ga", "O", "O", "O", "O", "Ag", "Ag", "Ag", "Ag", "Ag", "Ag", "Ag", "Ag", "Ag", "Ag", "Ag", "Ag", "Ag", "Ag", "Ag", "Ag", "Ag", "Ag", "Ag", "Ag", "Ag", "Ag", "Ag", "Ag", "Ag", "Ag", "Ag", "Ag", "Ag", "Ag", "Ag", "Ag", "Ag", "Ag", "Ag", "Ag", "Ag", "Ag", "Ag", "Ag"], "cartesian_positions_angstrom": [[-2.304, -2.862, -14.22], [-5.343, -2.862, -14.22], [-5.287, -8.99, -14.22], [-2.249, -8.99, -14.22], [-2.357, -12.146, -14.222], [-5.395, -12.146, -14.222], [-5.234, -6.019, -14.221], [-2.196, -6.019, -14.221], [-3.919, -10.536, -12.413], [-0.881, -10.536, -12.413], [-3.672, -4.407, -12.413], [-0.634, -4.407, -12.413], [-3.97, -1.466, -12.239], [-0.932, -1.466, -12.239], [-3.621, -7.595, -12.238], [-0.583, -7.595, -12.238], [-1.382, -12.077, -10.702], [-4.42, -12.077, -10.702], [-3.174, -5.949, -10.701], [-0.136, -5.949, -10.702], [-4.517, -8.868, -10.164], [-1.478, -8.868, -10.164], [-3.078, -2.741, -10.164], [-0.04, -2.741, -10.164], [-2.986, -9.884, -9.858], [-6.024, -9.884, -9.858], [-4.609, -3.756, -9.858], [-1.571, -3.756, -9.858], [-5.96, -11.816, -9.541], [-1.634, -5.689, -9.541], [-2.922, -11.816, -9.541], [-4.672, -5.689, -9.54], [-4.592, -7.565, -8.821], [-1.554, -7.564, -8.821], [-6.041, -1.436, -8.821], [-3.003, -1.436, -8.822], [-4.541, -11.633, -8.097], [-3.055, -5.505, -8.097], [-1.501, -11.633, -8.097], [-0.017, -5.505, -8.097], [-0.021, -7.384, -7.413], [-3.06, -7.384, -7.413], [-1.498, -1.256, -7.413], [-4.536, -1.256, -7.413], [-3.054, -9.298, -7.094], [-1.503, -3.17, -7.094], [-0.016, -9.299, -7.095], [-4.541, -3.17, -7.094], [-1.535, -10.294, -6.804], [-4.573, -10.294, -6.804], [-3.022, -4.166, -6.803], [-6.061, -4.166, -6.803], [-4.573, -7.039, -6.255], [-3.023, -0.912, -6.255], [-1.534, -7.039, -6.255], [0.015, -0.912, -6.255], [-4.56, -10.756, -5.025], [-3.036, -4.628, -5.024], [-1.522, -10.756, -5.025], [0.002, -4.628, -5.024], [-4.557, -7.505, -4.484], [-3.038, -1.377, -4.484], [-1.519, -7.505, -4.484], [0.0, -1.377, -4.484], [-4.557, -2.371, -4.196], [-3.038, -8.498, -4.196], [-1.519, -2.371, -4.196], [0.0, -8.498, -4.196], [-4.557, -4.28, -3.866], [-3.038, -10.408, -3.866], [-1.519, -4.28, -3.866], [0.0, -10.408, -3.866], [-4.557, -6.171, -3.178], [-3.038, -0.043, -3.178], [-1.519, -6.171, -3.178], [0.0, -0.043, -3.178], [-4.557, -10.242, -2.462], [-3.038, -4.115, -2.462], [-1.519, -10.242, -2.462], [0.0, -4.115, -2.462], [-4.557, -12.133, -1.775], [-3.038, -6.005, -1.775], [-1.519, -12.133, -1.775], [0.0, -6.005, -1.775], [-4.557, -1.787, -1.445], [-3.038, -7.915, -1.445], [-1.519, -1.787, -1.445], [0.0, -7.915, -1.445], [-4.557, -8.908, -1.156], [-3.038, -2.78, -1.156], [-1.519, -8.908, -1.156], [0.0, -2.78, -1.156], [-4.557, -5.652, -0.616], [-3.038, -11.78, -0.616], [-1.519, -5.652, -0.616], [0.0, -11.78, -0.616], [-4.557, -9.376, 0.616], [-3.038, -3.248, 0.616], [-1.519, -9.376, 0.616], [0.0, -3.248, 0.616], [-4.557, -6.119, 1.156], [-3.038, -12.247, 1.156], [-1.519, -6.119, 1.156], [0.0, -12.247, 1.156], [-4.557, -0.985, 1.445], [-3.038, -7.113, 1.445], [-1.519, -0.985, 1.445], [0.0, -7.113, 1.445], [-4.557, -2.894, 1.775], [-3.038, -9.022, 1.775], [-1.519, -2.894, 1.775], [0.0, -9.022, 1.775], [-4.557, -4.785, 2.462], [-3.038, -10.913, 2.462], [-1.519, -4.785, 2.462], [0.0, -10.913, 2.462], [-4.557, -8.857, 3.178], [-3.038, -2.729, 3.178], [-1.519, -8.857, 3.178], [0.0, -2.729, 3.178], [-4.557, -10.747, 3.866], [-3.038, -4.619, 3.866], [-1.519, -10.747, 3.866], [0.0, -4.619, 3.866], [-4.557, -0.401, 4.196], [-3.038, -6.529, 4.196], [-1.519, -0.401, 4.196], [0.0, -6.529, 4.196], [-4.557, -7.522, 4.484], [-3.038, -1.394, 4.484], [-1.519, -7.522, 4.484], [0.0, -1.394, 4.484], [-4.555, -4.271, 5.025], [-3.041, -10.398, 5.025], [-1.517, -4.271, 5.025], [-0.002, -10.398, 5.025], [-4.542, -7.986, 6.256], [-3.053, -1.858, 6.256], [-1.504, -7.986, 6.256], [-0.015, -1.858, 6.256], [-4.542, -4.73, 6.806], [-0.016, -10.858, 6.805], [-3.054, -10.858, 6.805], [-1.503, -4.73, 6.805], [-4.573, -11.854, 7.096], [-1.535, -11.854, 7.096], [-3.022, -5.726, 7.097], [-6.06, -5.726, 7.097], [-1.54, -1.513, 7.414], [-4.578, -1.513, 7.414], [-3.017, -7.641, 7.414], [-6.055, -7.641, 7.414], [-4.574, -3.392, 8.1], [-1.536, -3.392, 8.1], [-6.06, -9.52, 8.098], [-3.022, -9.52, 8.099], [-4.522, -7.46, 8.823], [-1.484, -7.46, 8.823], [-0.034, -1.332, 8.824], [-3.073, -1.332, 8.824], [-4.441, -9.335, 9.544], [-3.154, -3.208, 9.544], [-0.116, -3.208, 9.544], [-1.403, -9.335, 9.544], [-1.466, -11.268, 9.862], [-4.504, -11.268, 9.862], [-3.091, -5.14, 9.862], [-0.052, -5.14, 9.862], [-6.035, -0.028, 10.166], [-2.997, -0.028, 10.166], [-1.56, -6.156, 10.166], [-4.598, -6.156, 10.166], [-1.656, -2.946, 10.705], [-2.901, -9.074, 10.704], [-4.694, -2.946, 10.705], [-5.939, -9.074, 10.705], [-2.454, -7.428, 12.244], [-5.492, -7.428, 12.244], [-5.14, -1.3, 12.244], [-2.102, -1.3, 12.244], [-2.403, -10.614, 12.419], [-5.441, -10.614, 12.419], [-2.153, -4.487, 12.419], [-5.191, -4.487, 12.419], [-0.84, -9.003, 14.23], [-3.878, -9.003, 14.23], [-3.715, -2.875, 14.23], [-0.677, -2.875, 14.23], [-0.786, -6.032, 14.228], [-3.824, -6.032, 14.228], [-0.731, -12.16, 14.228], [-3.769, -12.16, 14.228], [-5.329, -10.588, 16.073], [-5.354, -7.52, 16.153], [-5.302, -4.461, 16.072], [-5.278, -1.391, 16.153], [-2.291, -10.588, 16.073], [-2.316, -7.52, 16.153], [-2.264, -4.461, 16.072], [-2.239, -1.391, 16.153], [-3.815, -9.085, 18.02], [-3.815, -5.966, 17.992], [-3.778, -2.957, 18.02], [-3.778, -12.094, 17.993], [-0.776, -9.085, 18.02], [-0.777, -5.966, 17.992], [-0.74, -2.957, 18.02], [-0.74, -12.094, 17.993], [-2.315, -7.531, 19.859], [-2.291, -4.463, 19.939], [-2.239, -1.404, 19.859], [-2.264, -10.591, 19.94], [-5.354, -7.531, 19.859], [-5.329, -4.463, 19.939], [-5.278, -1.404, 19.859], [-5.302, -10.591, 19.94]]}}, {"contact_face": "(100)", "contact_strains_percent": [1.6, -3.4], "area_angstrom2": 74.5, "formula": "Ag63Ga64O96", "electron_barrier_eV": 1.38, "hole_barrier_eV": 2.8, "interface_energy_J_per_m2": 1.77, "k_mesh": [4, 2, 1], "largest_force_eV_per_angstrom": 0.097, "relaxation_settled": true, "thickest_mixed_layer_angstrom": 0.0, "contact_atoms": 63, "contact_atoms_over_3.6_angstrom_from_the_semiconductors": 45, "structure_from_the_learned_potential": {"lattice_angstrom": [[-1.519, 6.128, 0.0], [-12.153, 0.0, 0.0], [-0.197, -2.249, 37.543]], "species": ["Ag", "Ag", "Ag", "Ag", "Ag", "Ag", "Ag", "Ag", "Ag", "Ag", "Ag", "Ag", "Ag", "Ag", "Ag", "Ag", "Ag", "Ag", "O", "O", "O", "O", "Ga", "Ga", "Ga", "Ga", "O", "O", "O", "O", "Ga", "Ga", "Ga", "Ga", "O", "O", "O", "O", "O", "O", "O", "O", "Ga", "Ga", "Ga", "Ga", "O", "O", "O", "O", "Ga", "Ga", "Ga", "Ga", "O", "O", "O", "O", "O", "O", "O", "O", "Ga", "Ga", "Ga", "Ga", "O", "O", "O", "O", "Ga", "Ga", "Ga", "Ga", "O", "O", "O", "O", "O", "O", "O", "O", "Ga", "Ga", "Ga", "Ga", "O", "O", "O", "O", "Ga", "Ga", "Ga", "Ga", "O", "O", "O", "O", "O", "O", "O", "O", "Ga", "Ga", "Ga", "Ga", "O", "O", "O", "O", "Ga", "Ga", "Ga", "Ga", "O", "O", "O", "O", "O", "O", "O", "O", "Ga", "Ga", "Ga", "Ga", "O", "O", "O", "O", "Ga", "Ga", "Ga", "Ga", "O", "O", "O", "O", "O", "O", "O", "O", "Ga", "Ga", "Ga", "Ga", "O", "O", "O", "O", "Ga", "Ga", "Ga", "Ga", "O", "O", "O", "O", "O", "O", "O", "O", "Ga", "Ga", "Ga", "Ga", "O", "O", "O", "O", "Ga", "Ga", "Ga", "Ga", "O", "O", "O", "O", "Ag", "Ag", "Ag", "Ag", "Ag", "Ag", "Ag", "Ag", "Ag", "Ag", "Ag", "Ag", "Ag", "Ag", "Ag", "Ag", "Ag", "Ag", "Ag", "Ag", "Ag", "Ag", "Ag", "Ag", "Ag", "Ag", "Ag", "Ag", "Ag", "Ag", "Ag", "Ag", "Ag", "Ag", "Ag", "Ag", "Ag", "Ag", "Ag", "Ag", "Ag", "Ag", "Ag", "Ag", "Ag"], "cartesian_positions_angstrom": [[-7.777, 4.508, -14.684], [-8.511, 1.799, -14.677], [-5.579, 1.077, -14.674], [-10.706, 5.206, -14.622], [-4.887, 3.796, -14.588], [-11.404, 2.506, -14.553], [-2.721, 0.393, -14.546], [-13.578, 5.87, -14.503], [-2.08, 3.156, -14.492], [-7.323, 0.099, -12.726], [-10.22, 0.904, -12.621], [-6.793, 2.778, -12.628], [-5.948, 5.318, -12.536], [-9.508, 3.582, -12.534], [-1.029, 1.534, -12.476], [-3.987, 2.016, -12.493], [-12.321, 4.241, -12.334], [-3.093, 4.63, -12.253], [-1.502, 0.17, -10.714], [-4.54, 0.302, -10.688], [-10.627, 0.019, -10.665], [-7.588, 0.104, -10.616], [-4.55, 3.407, -10.178], [-1.503, 3.387, -10.164], [-10.652, 3.375, -10.165], [-7.679, 3.386, -10.146], [-6.106, 2.432, -9.952], [-12.152, 2.341, -9.86], [-3.026, 2.4, -9.845], [-9.153, 2.336, -9.816], [-3.023, 0.466, -9.531], [-12.137, 0.412, -9.529], [-6.075, 0.475, -9.533], [-9.114, 0.4, -9.518], [-4.567, 4.705, -8.86], [-7.587, 4.692, -8.844], [-1.53, 4.674, -8.823], [-10.635, 4.655, -8.808], [-1.526, 0.614, -8.111], [-4.57, 0.628, -8.109], [-10.636, 0.603, -8.102], [-7.588, 0.617, -8.089], [-6.082, 4.862, -7.421], [-3.038, 4.855, -7.408], [-9.115, 4.86, -7.404], [-12.151, 4.848, -7.398], [-6.078, 2.944, -7.142], [-3.042, 2.944, -7.109], [-12.154, 2.936, -7.108], [-9.113, 2.947, -7.098], [-10.631, 1.945, -6.802], [-1.522, 1.948, -6.8], [-4.563, 1.955, -6.798], [-7.595, 1.954, -6.794], [-1.522, 5.216, -6.261], [-10.634, 5.221, -6.257], [-7.591, 5.211, -6.264], [-4.561, 5.209, -6.27], [-10.634, 1.483, -5.028], [-7.592, 1.486, -5.025], [-4.559, 1.485, -5.029], [-1.522, 1.481, -5.029], [-1.519, 4.751, -4.484], [-10.634, 4.751, -4.484], [-7.596, 4.751, -4.484], [-4.557, 4.751, -4.484], [-12.153, 3.757, -4.196], [-9.115, 3.757, -4.196], [-6.076, 3.757, -4.196], [-3.038, 3.757, -4.196], [-12.153, 1.848, -3.866], [-9.115, 1.848, -3.866], [-6.076, 1.848, -3.866], [-3.038, 1.848, -3.866], [-1.519, 6.085, -3.178], [-10.634, 6.085, -3.178], [-7.596, 6.085, -3.178], [-4.557, 6.085, -3.178], [-10.634, 2.013, -2.462], [-7.596, 2.013, -2.462], [-4.557, 2.013, -2.462], [-1.519, 2.013, -2.462], [-10.634, 0.123, -1.775], [-7.596, 0.123, -1.775], [-4.557, 0.123, -1.775], [-1.519, 0.123, -1.775], [-12.153, 4.341, -1.445], [-9.115, 4.341, -1.445], [-6.076, 4.341, -1.445], [-3.038, 4.341, -1.445], [-10.634, 3.348, -1.156], [-7.596, 3.348, -1.156], [-4.557, 3.348, -1.156], [-1.519, 3.348, -1.156], [-12.153, 0.476, -0.616], [-9.115, 0.476, -0.616], [-6.076, 0.476, -0.616], [-3.038, 0.476, -0.616], [-10.634, 2.88, 0.616], [-7.596, 2.88, 0.616], [-4.557, 2.88, 0.616], [-1.519, 2.88, 0.616], [-12.153, 0.008, 1.156], [-9.115, 0.008, 1.156], [-6.076, 0.008, 1.156], [-3.038, 0.008, 1.156], [-12.153, 5.143, 1.445], [-9.115, 5.143, 1.445], [-6.076, 5.143, 1.445], [-3.038, 5.143, 1.445], [-12.153, 3.233, 1.775], [-9.115, 3.233, 1.775], [-6.076, 3.233, 1.775], [-3.038, 3.233, 1.775], [-12.153, 1.343, 2.462], [-9.115, 1.343, 2.462], [-6.076, 1.343, 2.462], [-3.038, 1.343, 2.462], [-10.634, 3.399, 3.178], [-7.596, 3.399, 3.178], [-4.557, 3.399, 3.178], [-1.519, 3.399, 3.178], [-10.634, 1.509, 3.866], [-7.596, 1.509, 3.866], [-4.557, 1.509, 3.866], [-1.519, 1.509, 3.866], [-12.153, 5.727, 4.196], [-9.115, 5.727, 4.196], [-6.076, 5.727, 4.196], [-3.038, 5.727, 4.196], [-10.634, 4.734, 4.484], [-7.596, 4.734, 4.484], [-4.557, 4.734, 4.484], [-1.519, 4.734, 4.484], [-12.15, 1.877, 5.029], [-9.113, 1.873, 5.029], [-6.08, 1.873, 5.024], [-3.038, 1.875, 5.027], [-10.63, 4.277, 6.27], [-7.6, 4.275, 6.264], [-4.558, 4.265, 6.258], [-1.518, 4.27, 6.261], [-6.075, 1.403, 6.793], [-9.108, 1.403, 6.798], [-3.04, 1.412, 6.801], [-12.149, 1.411, 6.801], [-4.558, 0.41, 7.097], [-1.517, 0.421, 7.107], [-10.63, 0.414, 7.108], [-7.594, 0.413, 7.141], [-3.042, 4.637, 7.399], [-6.077, 4.625, 7.406], [-12.155, 4.63, 7.406], [-9.11, 4.623, 7.42], [-6.085, 2.74, 8.088], [-3.037, 2.754, 8.1], [-9.104, 2.73, 8.109], [-12.147, 2.745, 8.111], [-4.557, 4.831, 8.81], [-1.509, 4.812, 8.821], [-7.607, 4.794, 8.846], [-10.626, 4.78, 8.858], [-4.559, 2.956, 9.518], [-7.599, 2.883, 9.532], [-1.537, 2.946, 9.53], [-10.651, 2.893, 9.531], [-4.52, 1.018, 9.815], [-10.647, 0.96, 9.842], [-1.518, 1.017, 9.859], [-7.57, 0.926, 9.95], [-7.515, 6.102, 10.146], [-4.537, 6.112, 10.166], [-1.534, 6.1, 10.161], [-10.643, 6.081, 10.173], [-6.085, 3.249, 10.615], [-3.046, 3.335, 10.665], [-9.134, 3.057, 10.688], [-12.17, 3.189, 10.713], [-12.033, 4.853, 12.255], [-2.812, 5.244, 12.342], [-9.646, 1.342, 12.488], [-12.607, 1.827, 12.48], [-9.171, 4.161, 12.545], [-5.623, 5.906, 12.548], [-6.828, 0.583, 12.627], [-3.407, 2.458, 12.628], [-6.291, 3.264, 12.728], [-11.546, 0.206, 14.492], [-1.563, 3.62, 14.509], [-10.901, 2.967, 14.544], [-10.257, 5.691, 14.585], [-2.221, 0.857, 14.56], [-4.433, 4.282, 14.633], [-8.044, 2.281, 14.671], [-7.362, 4.979, 14.689], [-5.114, 1.561, 14.684], [-2.654, 5.32, 16.659], [-5.525, 5.994, 16.698], [-6.932, 0.554, 16.72], [-9.817, 1.236, 16.685], [-0.483, 1.915, 16.649], [-3.314, 2.59, 16.681], [-6.228, 3.276, 16.723], [-9.155, 3.969, 16.712], [-11.997, 4.646, 16.661], [-2.245, 0.894, 18.768], [-5.107, 1.573, 18.761], [-8.023, 2.259, 18.772], [-10.912, 2.942, 18.778], [-1.591, 3.619, 18.773], [-4.425, 4.297, 18.768], [-7.318, 4.979, 18.773], [-10.232, 5.665, 18.783], [-11.573, 0.217, 18.778], [-3.339, 2.592, 20.883], [-6.184, 3.268, 20.83], [-9.111, 3.961, 20.825], [-12.022, 4.649, 20.869], [-2.7, 5.324, 20.896], [-5.521, 6.002, 20.857], [-6.89, 0.556, 20.824], [-9.814, 1.244, 20.85], [-0.529, 1.92, 20.889]]}, "structure_relaxed_in_r2scan": {"lattice_angstrom": [[-1.519, 6.128, 0.0], [-12.153, 0.0, 0.0], [-0.211, -2.205, 37.649]], "species": ["Ag", "Ag", "Ag", "Ag", "Ag", "Ag", "Ag", "Ag", "Ag", "Ag", "Ag", "Ag", "Ag", "Ag", "Ag", "Ag", "Ag", "Ag", "O", "O", "O", "O", "Ga", "Ga", "Ga", "Ga", "O", "O", "O", "O", "Ga", "Ga", "Ga", "Ga", "O", "O", "O", "O", "O", "O", "O", "O", "Ga", "Ga", "Ga", "Ga", "O", "O", "O", "O", "Ga", "Ga", "Ga", "Ga", "O", "O", "O", "O", "O", "O", "O", "O", "Ga", "Ga", "Ga", "Ga", "O", "O", "O", "O", "Ga", "Ga", "Ga", "Ga", "O", "O", "O", "O", "O", "O", "O", "O", "Ga", "Ga", "Ga", "Ga", "O", "O", "O", "O", "Ga", "Ga", "Ga", "Ga", "O", "O", "O", "O", "O", "O", "O", "O", "Ga", "Ga", "Ga", "Ga", "O", "O", "O", "O", "Ga", "Ga", "Ga", "Ga", "O", "O", "O", "O", "O", "O", "O", "O", "Ga", "Ga", "Ga", "Ga", "O", "O", "O", "O", "Ga", "Ga", "Ga", "Ga", "O", "O", "O", "O", "O", "O", "O", "O", "Ga", "Ga", "Ga", "Ga", "O", "O", "O", "O", "Ga", "Ga", "Ga", "Ga", "O", "O", "O", "O", "O", "O", "O", "O", "Ga", "Ga", "Ga", "Ga", "O", "O", "O", "O", "Ga", "Ga", "Ga", "Ga", "O", "O", "O", "O", "Ag", "Ag", "Ag", "Ag", "Ag", "Ag", "Ag", "Ag", "Ag", "Ag", "Ag", "Ag", "Ag", "Ag", "Ag", "Ag", "Ag", "Ag", "Ag", "Ag", "Ag", "Ag", "Ag", "Ag", "Ag", "Ag", "Ag", "Ag", "Ag", "Ag", "Ag", "Ag", "Ag", "Ag", "Ag", "Ag", "Ag", "Ag", "Ag", "Ag", "Ag", "Ag", "Ag", "Ag", "Ag"], "cartesian_positions_angstrom": [[-7.774, 4.492, -14.696], [-8.503, 1.775, -14.7], [-5.583, 1.067, -14.699], [-10.708, 5.184, -14.644], [-4.863, 3.784, -14.597], [-11.38, 2.467, -14.587], [-2.732, 0.391, -14.592], [-13.585, 5.854, -14.535], [-2.052, 3.135, -14.508], [-7.324, 0.1, -12.724], [-10.228, 0.86, -12.632], [-6.786, 2.798, -12.636], [-5.926, 5.35, -12.561], [-9.504, 3.564, -12.552], [-1.052, 1.473, -12.501], [-4.002, 2.02, -12.505], [-12.31, 4.194, -12.371], [-3.064, 4.632, -12.265], [-1.505, 0.16, -10.687], [-4.535, 0.27, -10.663], [-10.628, 0.046, -10.649], [-7.583, 0.105, -10.608], [-4.562, 3.41, -10.155], [-1.506, 3.422, -10.183], [-10.664, 3.4, -10.18], [-7.67, 3.389, -10.152], [-6.102, 2.424, -9.947], [-12.168, 2.359, -9.876], [-3.03, 2.41, -9.896], [-9.157, 2.353, -9.854], [-3.022, 0.474, -9.526], [-12.135, 0.432, -9.526], [-6.071, 0.468, -9.533], [-9.11, 0.416, -9.527], [-4.564, 4.707, -8.84], [-7.585, 4.69, -8.835], [-1.531, 4.684, -8.809], [-10.637, 4.666, -8.8], [-1.532, 0.629, -8.106], [-4.566, 0.638, -8.099], [-10.638, 0.62, -8.095], [-7.588, 0.629, -8.084], [-6.082, 4.875, -7.42], [-3.036, 4.871, -7.411], [-9.118, 4.873, -7.411], [-12.15, 4.865, -7.406], [-6.077, 2.957, -7.126], [-3.043, 2.956, -7.112], [-12.155, 2.952, -7.099], [-9.112, 2.959, -7.097], [-10.632, 1.963, -6.803], [-1.522, 1.965, -6.802], [-4.562, 1.968, -6.795], [-7.595, 1.967, -6.795], [-1.521, 5.215, -6.256], [-10.635, 5.22, -6.253], [-7.594, 5.209, -6.261], [-4.56, 5.207, -6.265], [-10.634, 1.499, -5.027], [-7.593, 1.5, -5.024], [-4.558, 1.498, -5.026], [-1.522, 1.498, -5.029], [-1.519, 4.751, -4.484], [-10.634, 4.751, -4.484], [-7.596, 4.751, -4.484], [-4.557, 4.751, -4.484], [-12.153, 3.757, -4.196], [-9.115, 3.757, -4.196], [-6.076, 3.757, -4.196], [-3.038, 3.757, -4.196], [-12.153, 1.848, -3.866], [-9.115, 1.848, -3.866], [-6.076, 1.848, -3.866], [-3.038, 1.848, -3.866], [-1.519, 6.085, -3.178], [-10.634, 6.085, -3.178], [-7.596, 6.085, -3.178], [-4.557, 6.085, -3.178], [-10.634, 2.013, -2.462], [-7.596, 2.013, -2.462], [-4.557, 2.013, -2.462], [-1.519, 2.013, -2.462], [-10.634, 0.123, -1.775], [-7.596, 0.123, -1.775], [-4.557, 0.123, -1.775], [-1.519, 0.123, -1.775], [-12.153, 4.341, -1.445], [-9.115, 4.341, -1.445], [-6.076, 4.341, -1.445], [-3.038, 4.341, -1.445], [-10.634, 3.348, -1.156], [-7.596, 3.348, -1.156], [-4.557, 3.348, -1.156], [-1.519, 3.348, -1.156], [-12.153, 0.476, -0.616], [-9.115, 0.476, -0.616], [-6.076, 0.476, -0.616], [-3.038, 0.476, -0.616], [-10.634, 2.88, 0.616], [-7.596, 2.88, 0.616], [-4.557, 2.88, 0.616], [-1.519, 2.88, 0.616], [-12.153, 0.008, 1.156], [-9.115, 0.008, 1.156], [-6.076, 0.008, 1.156], [-3.038, 0.008, 1.156], [-12.153, 5.143, 1.445], [-9.115, 5.143, 1.445], [-6.076, 5.143, 1.445], [-3.038, 5.143, 1.445], [-12.153, 3.233, 1.775], [-9.115, 3.233, 1.775], [-6.076, 3.233, 1.775], [-3.038, 3.233, 1.775], [-12.153, 1.343, 2.462], [-9.115, 1.343, 2.462], [-6.076, 1.343, 2.462], [-3.038, 1.343, 2.462], [-10.634, 3.399, 3.178], [-7.596, 3.399, 3.178], [-4.557, 3.399, 3.178], [-1.519, 3.399, 3.178], [-10.634, 1.509, 3.866], [-7.596, 1.509, 3.866], [-4.557, 1.509, 3.866], [-1.519, 1.509, 3.866], [-12.153, 5.727, 4.196], [-9.115, 5.727, 4.196], [-6.076, 5.727, 4.196], [-3.038, 5.727, 4.196], [-10.634, 4.734, 4.484], [-7.596, 4.734, 4.484], [-4.557, 4.734, 4.484], [-1.519, 4.734, 4.484], [-12.15, 1.859, 5.028], [-9.113, 1.858, 5.025], [-6.079, 1.856, 5.023], [-3.038, 1.857, 5.027], [-10.628, 4.275, 6.263], [-7.594, 4.273, 6.259], [-4.554, 4.263, 6.252], [-1.515, 4.267, 6.255], [-6.075, 1.387, 6.793], [-9.108, 1.386, 6.793], [-3.039, 1.391, 6.801], [-12.148, 1.389, 6.8], [-4.557, 0.395, 7.095], [-1.515, 0.402, 7.096], [-10.627, 0.398, 7.108], [-7.593, 0.396, 7.122], [-3.038, 4.618, 7.404], [-6.07, 4.609, 7.409], [-12.152, 4.612, 7.408], [-9.106, 4.607, 7.417], [-6.08, 2.726, 8.082], [-3.03, 2.735, 8.092], [-9.102, 2.716, 8.096], [-12.136, 2.726, 8.102], [-4.548, 4.816, 8.798], [-1.501, 4.798, 8.806], [-7.6, 4.792, 8.832], [-10.62, 4.775, 8.836], [-4.553, 2.938, 9.524], [-7.592, 2.884, 9.529], [-1.528, 2.923, 9.522], [-10.641, 2.88, 9.521], [-4.507, 1.001, 9.852], [-10.634, 0.945, 9.886], [-1.496, 0.997, 9.87], [-7.562, 0.93, 9.938], [-7.514, 6.093, 10.148], [-4.518, 6.083, 10.176], [-1.523, 6.063, 10.176], [-10.622, 6.072, 10.151], [-6.08, 3.249, 10.602], [-3.034, 3.31, 10.645], [-9.127, 3.08, 10.658], [-12.157, 3.193, 10.683], [-12.087, 4.847, 12.255], [-2.849, 5.279, 12.361], [-9.634, 1.331, 12.496], [-12.584, 1.871, 12.491], [-9.214, 4.128, 12.555], [-5.65, 5.912, 12.551], [-6.848, 0.553, 12.632], [-3.403, 2.484, 12.626], [-6.301, 3.246, 12.72], [-11.579, 0.211, 14.495], [-1.562, 3.619, 14.523], [-10.897, 2.954, 14.578], [-10.289, 5.69, 14.583], [-2.249, 0.876, 14.577], [-4.439, 4.287, 14.636], [-8.046, 2.278, 14.689], [-7.376, 4.98, 14.688], [-5.126, 1.569, 14.693], [-2.664, 5.325, 16.688], [-5.532, 5.998, 16.73], [-6.935, 0.555, 16.751], [-9.816, 1.235, 16.715], [-0.489, 1.918, 16.675], [-3.331, 2.601, 16.709], [-6.246, 3.289, 16.747], [-9.171, 3.979, 16.741], [-12.009, 4.653, 16.692], [-2.253, 0.906, 18.808], [-5.117, 1.586, 18.802], [-8.029, 2.27, 18.815], [-10.919, 2.949, 18.82], [-1.6, 3.63, 18.817], [-4.435, 4.311, 18.812], [-7.327, 4.991, 18.818], [-10.239, 5.674, 18.831], [-11.582, 0.227, 18.825], [-3.346, 2.609, 20.941], [-6.187, 3.283, 20.892], [-9.11, 3.973, 20.889], [-12.023, 4.661, 20.926], [-2.712, 5.344, 20.958], [-5.542, 6.027, 20.918], [-6.904, 0.579, 20.884], [-9.824, 1.264, 20.906], [-0.537, 1.937, 20.946]]}}, {"contact_face": "(100)", "contact_strains_percent": [3.3, -5.0], "area_angstrom2": 74.5, "formula": "Ag63Ga64O96", "electron_barrier_eV": 1.33, "hole_barrier_eV": 2.86, "interface_energy_J_per_m2": 1.78, "k_mesh": [4, 2, 1], "largest_force_eV_per_angstrom": 0.114, "relaxation_settled": true, "thickest_mixed_layer_angstrom": 0.0, "contact_atoms": 63, "contact_atoms_over_3.6_angstrom_from_the_semiconductors": 45, "structure_from_the_learned_potential": {"lattice_angstrom": [[-1.519, 6.128, 0.0], [-12.153, 0.0, 0.0], [6.683, -2.586, 37.498]], "species": ["Ag", "Ag", "Ag", "Ag", "Ag", "Ag", "Ag", "Ag", "Ag", "Ag", "Ag", "Ag", "Ag", "Ag", "Ag", "Ag", "Ag", "Ag", "O", "O", "O", "O", "Ga", "Ga", "Ga", "Ga", "O", "O", "O", "O", "Ga", "Ga", "Ga", "Ga", "O", "O", "O", "O", "O", "O", "O", "O", "Ga", "Ga", "Ga", "Ga", "O", "O", "O", "O", "Ga", "Ga", "Ga", "Ga", "O", "O", "O", "O", "O", "O", "O", "O", "Ga", "Ga", "Ga", "Ga", "O", "O", "O", "O", "Ga", "Ga", "Ga", "Ga", "O", "O", "O", "O", "O", "O", "O", "O", "Ga", "Ga", "Ga", "Ga", "O", "O", "O", "O", "Ga", "Ga", "Ga", "Ga", "O", "O", "O", "O", "O", "O", "O", "O", "Ga", "Ga", "Ga", "Ga", "O", "O", "O", "O", "Ga", "Ga", "Ga", "Ga", "O", "O", "O", "O", "O", "O", "O", "O", "Ga", "Ga", "Ga", "Ga", "O", "O", "O", "O", "Ga", "Ga", "Ga", "Ga", "O", "O", "O", "O", "O", "O", "O", "O", "Ga", "Ga", "Ga", "Ga", "O", "O", "O", "O", "Ga", "Ga", "Ga", "Ga", "O", "O", "O", "O", "O", "O", "O", "O", "Ga", "Ga", "Ga", "Ga", "O", "O", "O", "O", "Ga", "Ga", "Ga", "Ga", "O", "O", "O", "O", "Ag", "Ag", "Ag", "Ag", "Ag", "Ag", "Ag", "Ag", "Ag", "Ag", "Ag", "Ag", "Ag", "Ag", "Ag", "Ag", "Ag", "Ag", "Ag", "Ag", "Ag", "Ag", "Ag", "Ag", "Ag", "Ag", "Ag", "Ag", "Ag", "Ag", "Ag", "Ag", "Ag", "Ag", "Ag", "Ag", "Ag", "Ag", "Ag", "Ag", "Ag", "Ag", "Ag", "Ag", "Ag"], "cartesian_positions_angstrom": [[-4.068, 2.957, -14.613], [-6.244, 0.904, -14.626], [-8.061, 2.99, -14.608], [-2.19, 0.889, -14.584], [-9.948, 5.037, -14.581], [-5.896, 5.019, -14.586], [-12.148, 2.972, -14.548], [-10.304, 0.894, -14.553], [-1.833, 5.038, -14.536], [-10.07, 3.008, -12.636], [-2.092, 2.926, -12.623], [-4.235, 0.955, -12.621], [-8.205, 1.003, -12.602], [-6.046, 3.04, -12.561], [-12.264, 0.979, -12.481], [-7.977, 4.934, -12.344], [-3.923, 4.925, -12.346], [-12.116, 4.741, -12.222], [-1.507, 0.134, -10.71], [-10.659, 0.202, -10.688], [-7.586, 0.083, -10.679], [-4.56, 0.07, -10.661], [-4.547, 3.416, -10.194], [-7.593, 3.421, -10.188], [-10.665, 3.364, -10.137], [-1.49, 3.367, -10.127], [-9.101, 2.379, -9.936], [-6.071, 2.387, -9.93], [-3.042, 2.376, -9.928], [-12.159, 2.341, -9.791], [-3.032, 0.438, -9.546], [-9.121, 0.435, -9.543], [-6.072, 0.45, -9.532], [-12.161, 0.416, -9.495], [-10.644, 4.679, -8.832], [-4.547, 4.679, -8.829], [-1.518, 4.67, -8.818], [-7.6, 4.68, -8.818], [-7.599, 0.624, -8.123], [-1.526, 0.61, -8.107], [-4.558, 0.621, -8.111], [-10.626, 0.611, -8.096], [-6.08, 4.857, -7.415], [-9.113, 4.858, -7.414], [-3.045, 4.848, -7.402], [-12.148, 4.855, -7.394], [-9.119, 2.94, -7.133], [-3.036, 2.934, -7.128], [-6.078, 2.94, -7.132], [-12.153, 2.944, -7.089], [-7.598, 1.952, -6.806], [-4.559, 1.95, -6.802], [-1.518, 1.944, -6.796], [-10.633, 1.948, -6.793], [-1.523, 5.218, -6.261], [-10.626, 5.218, -6.262], [-7.596, 5.216, -6.263], [-4.562, 5.21, -6.264], [-10.632, 1.48, -5.025], [-7.596, 1.489, -5.033], [-4.558, 1.487, -5.03], [-1.521, 1.479, -5.026], [-1.519, 4.751, -4.484], [-10.634, 4.751, -4.484], [-7.596, 4.751, -4.484], [-4.557, 4.751, -4.484], [-12.153, 3.757, -4.196], [-9.115, 3.757, -4.196], [-6.076, 3.757, -4.196], [-3.038, 3.757, -4.196], [-12.153, 1.848, -3.866], [-9.115, 1.848, -3.866], [-6.076, 1.848, -3.866], [-3.038, 1.848, -3.866], [-1.519, 6.085, -3.178], [-10.634, 6.085, -3.178], [-7.596, 6.085, -3.178], [-4.557, 6.085, -3.178], [-10.634, 2.013, -2.462], [-7.596, 2.013, -2.462], [-4.557, 2.013, -2.462], [-1.519, 2.013, -2.462], [-10.634, 0.123, -1.775], [-7.596, 0.123, -1.775], [-4.557, 0.123, -1.775], [-1.519, 0.123, -1.775], [-12.153, 4.341, -1.445], [-9.115, 4.341, -1.445], [-6.076, 4.341, -1.445], [-3.038, 4.341, -1.445], [-10.634, 3.348, -1.156], [-7.596, 3.348, -1.156], [-4.557, 3.348, -1.156], [-1.519, 3.348, -1.156], [-12.153, 0.476, -0.616], [-9.115, 0.476, -0.616], [-6.076, 0.476, -0.616], [-3.038, 0.476, -0.616], [-10.634, 2.88, 0.616], [-7.596, 2.88, 0.616], [-4.557, 2.88, 0.616], [-1.519, 2.88, 0.616], [-12.153, 0.008, 1.156], [-9.115, 0.008, 1.156], [-6.076, 0.008, 1.156], [-3.038, 0.008, 1.156], [-12.153, 5.143, 1.445], [-9.115, 5.143, 1.445], [-6.076, 5.143, 1.445], [-3.038, 5.143, 1.445], [-12.153, 3.233, 1.775], [-9.115, 3.233, 1.775], [-6.076, 3.233, 1.775], [-3.038, 3.233, 1.775], [-12.153, 1.343, 2.462], [-9.115, 1.343, 2.462], [-6.076, 1.343, 2.462], [-3.038, 1.343, 2.462], [-10.634, 3.399, 3.178], [-7.596, 3.399, 3.178], [-4.557, 3.399, 3.178], [-1.519, 3.399, 3.178], [-10.634, 1.509, 3.866], [-7.596, 1.509, 3.866], [-4.557, 1.509, 3.866], [-1.519, 1.509, 3.866], [-12.153, 5.727, 4.196], [-9.115, 5.727, 4.196], [-6.076, 5.727, 4.196], [-3.038, 5.727, 4.196], [-10.634, 4.734, 4.484], [-7.596, 4.734, 4.484], [-4.557, 4.734, 4.484], [-1.519, 4.734, 4.484], [-12.151, 1.878, 5.027], [-9.114, 1.87, 5.03], [-6.076, 1.869, 5.033], [-3.039, 1.879, 5.024], [-10.63, 4.275, 6.264], [-7.596, 4.27, 6.264], [-4.565, 4.269, 6.263], [-1.514, 4.268, 6.262], [-3.038, 1.41, 6.792], [-12.153, 1.411, 6.797], [-9.111, 1.406, 6.8], [-6.073, 1.405, 6.805], [-1.519, 0.414, 7.09], [-4.552, 0.416, 7.128], [-7.593, 0.416, 7.129], [-10.635, 0.423, 7.13], [-3.042, 4.631, 7.394], [-12.146, 4.636, 7.404], [-6.081, 4.628, 7.414], [-9.112, 4.627, 7.416], [-3.046, 2.747, 8.094], [-9.115, 2.734, 8.109], [-12.146, 2.744, 8.108], [-6.075, 2.735, 8.12], [-7.593, 4.806, 8.822], [-1.522, 4.811, 8.818], [-10.645, 4.804, 8.827], [-4.548, 4.81, 8.832], [-1.513, 2.939, 9.498], [-7.602, 2.908, 9.532], [-4.552, 2.927, 9.538], [-10.642, 2.913, 9.542], [-1.504, 1.013, 9.797], [-4.572, 0.984, 9.918], [-7.599, 0.969, 9.924], [-10.63, 0.974, 9.939], [-4.529, 6.135, 10.127], [-1.546, 6.107, 10.136], [-7.592, 6.068, 10.19], [-10.636, 6.067, 10.192], [-9.118, 3.282, 10.656], [-6.085, 3.258, 10.684], [-3.017, 3.15, 10.687], [-12.163, 3.23, 10.709], [-2.957, 4.726, 12.233], [-11.161, 4.538, 12.341], [-7.102, 4.555, 12.346], [-1.296, 2.366, 12.488], [-7.523, 0.306, 12.556], [-5.349, 2.344, 12.583], [-11.464, 0.419, 12.61], [-9.324, 2.395, 12.624], [-3.479, 0.34, 12.641], [-13.241, 4.44, 14.535], [-3.255, 2.453, 14.548], [-9.182, 4.455, 14.584], [-1.402, 0.378, 14.554], [-5.131, 4.432, 14.577], [-11.369, 2.456, 14.586], [-7.312, 2.443, 14.616], [-5.499, 0.356, 14.6], [-9.494, 0.39, 14.611], [-11.548, 0.374, 16.655], [-11.21, 4.472, 16.666], [-9.345, 2.429, 16.68], [-3.436, 0.374, 16.644], [-3.096, 4.471, 16.65], [-1.251, 2.417, 16.651], [-7.489, 0.377, 16.692], [-7.149, 4.468, 16.681], [-5.281, 2.42, 16.67], [-13.236, 4.46, 18.742], [-11.373, 2.424, 18.732], [-9.512, 0.381, 18.748], [-5.124, 4.465, 18.753], [-3.272, 2.421, 18.74], [-1.424, 0.376, 18.738], [-9.171, 4.465, 18.764], [-7.31, 2.427, 18.754], [-5.452, 0.383, 18.755], [-1.246, 2.418, 20.811], [-11.538, 0.383, 20.8], [-11.198, 4.46, 20.816], [-5.298, 2.416, 20.844], [-3.44, 0.384, 20.847], [-3.115, 4.464, 20.824], [-9.336, 2.416, 20.831], [-7.476, 0.387, 20.846], [-7.143, 4.472, 20.846]]}, "structure_relaxed_in_r2scan": {"lattice_angstrom": [[-1.519, 6.128, 0.0], [-12.153, 0.0, 0.0], [6.683, -2.535, 37.54]], "species": ["Ag", "Ag", "Ag", "Ag", "Ag", "Ag", "Ag", "Ag", "Ag", "Ag", "Ag", "Ag", "Ag", "Ag", "Ag", "Ag", "Ag", "Ag", "O", "O", "O", "O", "Ga", "Ga", "Ga", "Ga", "O", "O", "O", "O", "Ga", "Ga", "Ga", "Ga", "O", "O", "O", "O", "O", "O", "O", "O", "Ga", "Ga", "Ga", "Ga", "O", "O", "O", "O", "Ga", "Ga", "Ga", "Ga", "O", "O", "O", "O", "O", "O", "O", "O", "Ga", "Ga", "Ga", "Ga", "O", "O", "O", "O", "Ga", "Ga", "Ga", "Ga", "O", "O", "O", "O", "O", "O", "O", "O", "Ga", "Ga", "Ga", "Ga", "O", "O", "O", "O", "Ga", "Ga", "Ga", "Ga", "O", "O", "O", "O", "O", "O", "O", "O", "Ga", "Ga", "Ga", "Ga", "O", "O", "O", "O", "Ga", "Ga", "Ga", "Ga", "O", "O", "O", "O", "O", "O", "O", "O", "Ga", "Ga", "Ga", "Ga", "O", "O", "O", "O", "Ga", "Ga", "Ga", "Ga", "O", "O", "O", "O", "O", "O", "O", "O", "Ga", "Ga", "Ga", "Ga", "O", "O", "O", "O", "Ga", "Ga", "Ga", "Ga", "O", "O", "O", "O", "O", "O", "O", "O", "Ga", "Ga", "Ga", "Ga", "O", "O", "O", "O", "Ga", "Ga", "Ga", "Ga", "O", "O", "O", "O", "Ag", "Ag", "Ag", "Ag", "Ag", "Ag", "Ag", "Ag", "Ag", "Ag", "Ag", "Ag", "Ag", "Ag", "Ag", "Ag", "Ag", "Ag", "Ag", "Ag", "Ag", "Ag", "Ag", "Ag", "Ag", "Ag", "Ag", "Ag", "Ag", "Ag", "Ag", "Ag", "Ag", "Ag", "Ag", "Ag", "Ag", "Ag", "Ag", "Ag", "Ag", "Ag", "Ag", "Ag", "Ag"], "cartesian_positions_angstrom": [[-4.08, 2.922, -14.627], [-6.25, 0.887, -14.65], [-8.056, 2.973, -14.612], [-2.189, 0.864, -14.612], [-9.954, 5.025, -14.58], [-5.886, 5.013, -14.599], [-12.162, 2.929, -14.571], [-10.299, 0.88, -14.581], [-1.822, 5.016, -14.548], [-10.08, 2.98, -12.654], [-2.101, 2.89, -12.641], [-4.259, 0.92, -12.624], [-8.192, 0.996, -12.61], [-6.024, 3.078, -12.558], [-12.268, 0.922, -12.499], [-8.024, 4.902, -12.345], [-3.877, 4.932, -12.357], [-12.135, 4.7, -12.233], [-1.51, 0.148, -10.688], [-10.658, 0.182, -10.686], [-7.579, 0.105, -10.669], [-4.557, 0.091, -10.639], [-4.549, 3.431, -10.195], [-7.594, 3.418, -10.172], [-10.653, 3.385, -10.151], [-1.496, 3.388, -10.141], [-9.105, 2.378, -9.935], [-6.069, 2.397, -9.921], [-3.042, 2.391, -9.927], [-12.155, 2.36, -9.832], [-3.034, 0.455, -9.537], [-9.12, 0.439, -9.548], [-6.068, 0.462, -9.528], [-12.158, 0.431, -9.498], [-10.64, 4.687, -8.823], [-4.547, 4.688, -8.817], [-1.516, 4.68, -8.809], [-7.598, 4.686, -8.807], [-7.597, 0.635, -8.114], [-1.521, 0.626, -8.099], [-4.558, 0.635, -8.097], [-10.628, 0.622, -8.097], [-6.078, 4.873, -7.417], [-9.11, 4.873, -7.417], [-3.045, 4.864, -7.41], [-12.149, 4.868, -7.403], [-9.118, 2.954, -7.121], [-3.036, 2.95, -7.113], [-6.078, 2.955, -7.117], [-12.151, 2.955, -7.09], [-7.597, 1.966, -6.805], [-4.559, 1.967, -6.799], [-1.518, 1.962, -6.796], [-10.632, 1.961, -6.798], [-1.522, 5.215, -6.258], [-10.628, 5.215, -6.259], [-7.596, 5.217, -6.257], [-4.56, 5.212, -6.258], [-10.633, 1.495, -5.026], [-7.596, 1.502, -5.031], [-4.557, 1.501, -5.027], [-1.52, 1.495, -5.025], [-1.519, 4.751, -4.484], [-10.634, 4.751, -4.484], [-7.596, 4.751, -4.484], [-4.557, 4.751, -4.484], [-12.153, 3.757, -4.196], [-9.115, 3.757, -4.196], [-6.076, 3.757, -4.196], [-3.038, 3.757, -4.196], [-12.153, 1.848, -3.866], [-9.115, 1.848, -3.866], [-6.076, 1.848, -3.866], [-3.038, 1.848, -3.866], [-1.519, 6.085, -3.178], [-10.634, 6.085, -3.178], [-7.596, 6.085, -3.178], [-4.557, 6.085, -3.178], [-10.634, 2.013, -2.462], [-7.596, 2.013, -2.462], [-4.557, 2.013, -2.462], [-1.519, 2.013, -2.462], [-10.634, 0.123, -1.775], [-7.596, 0.123, -1.775], [-4.557, 0.123, -1.775], [-1.519, 0.123, -1.775], [-12.153, 4.341, -1.445], [-9.115, 4.341, -1.445], [-6.076, 4.341, -1.445], [-3.038, 4.341, -1.445], [-10.634, 3.348, -1.156], [-7.596, 3.348, -1.156], [-4.557, 3.348, -1.156], [-1.519, 3.348, -1.156], [-12.153, 0.476, -0.616], [-9.115, 0.476, -0.616], [-6.076, 0.476, -0.616], [-3.038, 0.476, -0.616], [-10.634, 2.88, 0.616], [-7.596, 2.88, 0.616], [-4.557, 2.88, 0.616], [-1.519, 2.88, 0.616], [-12.153, 0.008, 1.156], [-9.115, 0.008, 1.156], [-6.076, 0.008, 1.156], [-3.038, 0.008, 1.156], [-12.153, 5.143, 1.445], [-9.115, 5.143, 1.445], [-6.076, 5.143, 1.445], [-3.038, 5.143, 1.445], [-12.153, 3.233, 1.775], [-9.115, 3.233, 1.775], [-6.076, 3.233, 1.775], [-3.038, 3.233, 1.775], [-12.153, 1.343, 2.462], [-9.115, 1.343, 2.462], [-6.076, 1.343, 2.462], [-3.038, 1.343, 2.462], [-10.634, 3.399, 3.178], [-7.596, 3.399, 3.178], [-4.557, 3.399, 3.178], [-1.519, 3.399, 3.178], [-10.634, 1.509, 3.866], [-7.596, 1.509, 3.866], [-4.557, 1.509, 3.866], [-1.519, 1.509, 3.866], [-12.153, 5.727, 4.196], [-9.115, 5.727, 4.196], [-6.076, 5.727, 4.196], [-3.038, 5.727, 4.196], [-10.634, 4.734, 4.484], [-7.596, 4.734, 4.484], [-4.557, 4.734, 4.484], [-1.519, 4.734, 4.484], [-12.152, 1.86, 5.025], [-9.115, 1.855, 5.026], [-6.076, 1.854, 5.03], [-3.039, 1.861, 5.025], [-10.631, 4.27, 6.257], [-7.595, 4.265, 6.256], [-4.562, 4.268, 6.258], [-1.514, 4.267, 6.258], [-3.039, 1.392, 6.796], [-12.153, 1.391, 6.796], [-9.112, 1.386, 6.797], [-6.074, 1.388, 6.804], [-1.52, 0.398, 7.09], [-4.554, 0.4, 7.117], [-7.593, 0.398, 7.115], [-10.635, 0.403, 7.112], [-3.04, 4.614, 7.402], [-12.145, 4.618, 7.41], [-6.08, 4.609, 7.415], [-9.113, 4.608, 7.416], [-3.042, 2.731, 8.094], [-9.113, 2.718, 8.094], [-12.148, 2.726, 8.099], [-6.073, 2.72, 8.112], [-7.589, 4.794, 8.807], [-1.52, 4.8, 8.808], [-10.64, 4.792, 8.814], [-4.549, 4.796, 8.822], [-1.511, 2.921, 9.499], [-7.601, 2.892, 9.528], [-4.546, 2.915, 9.54], [-10.635, 2.893, 9.532], [-1.509, 0.992, 9.836], [-4.564, 0.976, 9.925], [-7.599, 0.957, 9.916], [-10.627, 0.958, 9.929], [-4.536, 6.102, 10.144], [-1.538, 6.086, 10.147], [-7.592, 6.062, 10.172], [-10.635, 6.05, 10.192], [-9.115, 3.26, 10.634], [-6.085, 3.239, 10.668], [-3.012, 3.166, 10.682], [-12.155, 3.213, 10.684], [-2.966, 4.755, 12.24], [-11.21, 4.522, 12.353], [-7.046, 4.591, 12.339], [-1.295, 2.413, 12.501], [-7.556, 0.255, 12.549], [-5.376, 2.345, 12.593], [-11.467, 0.435, 12.631], [-9.311, 2.414, 12.62], [-3.472, 0.377, 12.661], [-13.26, 4.443, 14.546], [-3.266, 2.455, 14.579], [-9.196, 4.447, 14.59], [-1.393, 0.406, 14.572], [-5.128, 4.437, 14.57], [-11.373, 2.467, 14.608], [-7.314, 2.445, 14.636], [-5.513, 0.36, 14.599], [-9.488, 0.408, 14.619], [-11.553, 0.378, 16.682], [-11.206, 4.49, 16.686], [-9.348, 2.44, 16.692], [-3.446, 0.376, 16.659], [-3.094, 4.489, 16.67], [-1.255, 2.433, 16.669], [-7.49, 0.379, 16.716], [-7.148, 4.481, 16.691], [-5.283, 2.434, 16.68], [-13.235, 4.475, 18.762], [-11.378, 2.439, 18.75], [-9.513, 0.395, 18.766], [-5.128, 4.478, 18.766], [-3.272, 2.437, 18.762], [-1.432, 0.389, 18.76], [-9.171, 4.478, 18.78], [-7.314, 2.442, 18.769], [-5.448, 0.398, 18.771], [-1.249, 2.438, 20.836], [-11.541, 0.412, 20.812], [-11.199, 4.479, 20.838], [-5.303, 2.431, 20.864], [-3.436, 0.413, 20.869], [-3.118, 4.483, 20.848], [-9.344, 2.429, 20.846], [-7.475, 0.414, 20.855], [-7.143, 4.485, 20.864]]}}], "notes_on_the_results": {"notes": ["the valence edge is the highest level on the k-mesh, without spin–orbit coupling, so the gap and the hole barrier may be a little over this method's converged values"]}, "run_times": ["structure search with the learned potential PET-MAD, 8 runs (158 to 226 atoms): 495 to 1,709 s each on 16 vCPUs (AMD EPYC, Intel Xeon).", "r²SCAN relaxation, 4 runs (214 to 223 atoms): 444 to 673 s each on 16 vCPUs (AMD EPYC, Intel Xeon).", "r²SCAN single point (214 atoms): 926 s on 16 vCPUs (AMD EPYC).", "r²SCAN single point, 3 runs (216 to 223 atoms): 253 to 282 s each on 16 vCPUs (AMD EPYC, Intel Xeon)."]}